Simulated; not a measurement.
{"formula": "BaClF", "space_group": "P4/nmm", "property": "the elastic constants, and the bulk, shear and Young's moduli", "method": {"name": "small strains, starting from the crystal as relaxed in rev-vdW-DF2", "program": "VASP 6.6.1", "run_in": "rev-vdW-DF2", "as_run": ["VASP strained the relaxed crystal, in rev-vdW-DF2."], "in_general": "The cell is strained slightly along each independent direction, its atoms are relaxed, and the elastic constants are read from the stresses, in the ground state's own method and magnetic order. The moduli are Hill's means for a dense polycrystal at 0 K. They say how a perfect crystal gives at first, and nothing of when it yields or breaks. Our DFT code, VASP or ABINIT gives the forces and stresses, and our own scripts fit the constants to them. Outside our DFT code they also relax the atoms, and they correct VASP's stress for its cutoff."}, "notes": ["VASP strained the relaxed crystal, in rev-vdW-DF2."], "values": {"bulk_modulus_in_GPa": 47, "shear_modulus_in_GPa": 21, "Young's_modulus_in_GPa": 54}, "structure": {"origin_choice": 2, "cell": {"a": 4.377, "c": 7.231}, "sites": [["Ba", "2c", 0.25, 0.25, 0.2056], ["Cl", "2c", 0.25, 0.25, 0.6478], ["F", "2a", 0.75, 0.25, 0]], "relaxed_in": "rev-vdW-DF2", "starting_structure": "a measured one from the Crystallography Open Database"}, "notes_on_the_results": {"notes": ["Elastic constants in GPa (atoms relaxed under strains of about 1%, x along a and y in the plane of a and b): C₁₁ = 75.9, C₁₂ = 26.7, C₁₃ = 36.9, C₃₃ = 66.5, C₄₄ = 20.6, C₆₆ = 25.3.", "A polycrystal, by Hill's mean: bulk modulus 46.6 GPa, shear modulus 20.8 GPa, Young's modulus 54.3 GPa, Poisson's ratio 0.31."]}, "run_times": {"this_calculation": ["The learned potential PET-OMat, finite-difference Hessian to precondition DFT's relaxation, 4 runs (6 atoms): 8 to 9 s each on 4 vCPUs (Intel Xeon), summing to 33 s.", "VASP, rev-vdW-DF2 relaxation in a fixed cell for the elastic constants, 4 runs (6 atoms, 128 k-points): from 73 s (2 steps) to 1.7 min (3 steps) on 16 vCPUs, summing to 5.8 min.", "Together these used 95 vCPU-minutes."]}}